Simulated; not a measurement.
{"material": "P6₃/mmc PtSn(10-11) on Pnma GeSe(100)", "family": "metals on semiconductors and insulators", "design": {"substrate": "GeSe", "film": "PtSn", "fit": 1}, "method": "One abrupt interface between two stoichiometric slabs in vacuum, at 0 K, with the film strained to the substrate. Indices are on the axes of each space group's standard setting. Each crystal was relaxed beforehand in r²SCAN+rVV10 in VASP. The learned potential PET-MAD ranked its faces and endings, and with D3 chose the arrangement, and but for magnetic metals and some other magnets set the film's thinning and inner displacements and each slab's far face, which DFT holds as they are. r²SCAN+rVV10 in our DFT code (PAW, 480 eV, dipole correction) relaxed up to 6 Å on each side of the interface, and the same atoms of each slab alone, for up to three pairs of endings. The values are those of the pair with the highest work of separation less the cost of its two cuts, which is the potential's less what the bare slabs gain in DFT. Band edges are those of the unstrained bulk crystals in HSE06, plus any spin–orbit shift from r²SCAN in VASP, lined up by the atoms' potentials in each slab's middle, and followed to the interface along any field there.", "check_against_measurements": {"summary": "The barriers were compared with published measurements on 249 pairs, whatever face was measured and with a pair's two barriers related by its measured gap, and were 0.45 eV off for electrons and 0.53 for holes (root mean square), with the largest misses on wide gaps. Their differences between two substrates under one metal beat predicting none, though for electrons only narrowly without the gaps of over 5 eV, but those between two metals on one substrate didn't: they were 0.44 eV off against 0.38, though 70% of those measured at 0.2 eV or more had the right sign. The works were compared with those of 62 pairs, mostly from liquid drops on ceramics or glass and then raised by 28% (the median by which the solid metals' calculated surface energies exceed their liquids' measured surface tensions), and were 0.76 J/m² too high on average, most of all on nitrides, SiC and diamond, and their differences were worse than predicting none (1.04 against 0.54 J/m²). The dipole is unchecked. Where two metals' barriers were calculated to differ by 0.65 eV or more, the measured difference was typically a third of that, so a ranking of metals is the calculation's, and may not hold in real contacts. The 25 electron barriers that were calculated at 0.6 eV or less, with 1.5 eV or more for holes, were 0.5 eV too low on average. About a fifth of the library was added after this comparison: most of its magnets, ordered alloys and semimetals, every crystal of over 24 atoms, and those with Pr, Nd or a noble gas. Eleven electron barriers with those metals, seven of them Cr's, were then 0.77 eV off, or 0.43 without Cr on BN, which was 2.2 eV too low. Three more were stopped unfinished.", "properties": {"electron barrier": {"bar": "missed, with an error in a change of substrate of 0.63 eV, against a bar of 0.40 and 1.31 for predicting no change", "least_change_taken_as_resolved": "0.65 eV"}, "hole barrier": {"bar": "missed, with an error in a change of substrate of 0.80 eV, against a bar of 0.40 and 1.71 for predicting no change", "least_change_taken_as_resolved": "0.8 eV"}}, "failed": {"a barrier's change between two metals on one substrate": "an error of 0.44 eV, against a bar of 0.40 and 0.38 for predicting no change", "work of separation": "an error in a change of 1.04 J/m², against a bar of 0.45 and 0.54 for predicting no change"}}, "known_limit": "Against measurements of liquid metals on crystals with a gap, this method's works of separation did worse than predicting no change. They are those of ideal, clean faces, and can be many times the measured ones, above all on diamond, SiC and nitrides.", "warnings": ["Nothing tests how far the two crystals would react in time, or whether this interface could be grown. Other faces, endings or oxygen contents can give very different values."], "caution": "Some of these results are doubtful; see the notes after them.", "substrate": {"formula": "GeSe", "space_group": "Pnma", "lattice_lengths_A": [10.904, 3.785, 4.571], "face": "(100)", "cells_in_the_ending": 1, "outer_planes_before_relaxing": "GeSe, GeSe at 2.6 Å", "on_the_relaxed_bare_face": "each element's outermost atom lies at a depth of 0.0 Å for Ge and 0.2 Å for Se", "hse06_gap_eV": 1.33, "r2scan_rvv10_gap_without_spin_orbit_coupling_eV": 1.04, "spin_orbit_coupling_included": true, "bare_ionisation_energy_eV": 4.97, "bare_electron_affinity_eV": 3.63}, "film": {"formula": "PtSn", "space_group": "P6_3/mmc", "lattice_lengths_A": [4.128, 4.128, 5.466], "face": "(10-11)", "cells_in_the_ending": 1, "outer_planes_before_relaxing": "Pt, PtSn at 1.4 Å, Sn at 1.7 Å, Pt at 3.0 Å", "on_the_relaxed_bare_face": "each element's outermost atom lies at a depth of 0.0 Å for Pt and 0.8 Å for Sn", "note": "The lattice lengths are the unstrained crystal's, and the bare levels the strained film's.", "bare_work_function_eV": 4.81}, "fit": "4 cells of PtSn(10-11) on 6 of GeSe(100), with [01-1-1] along [021], in 103.8 Å² and 184 atoms; the film is strained by +0.5% and −4.2% in the plane and +2.3% along its normal", "values": {"electron_barrier_eV": 0.68, "hole_barrier_eV": 0.66, "work_of_separation_J_per_m2": 1.25, "shortest_distance_across_A": 2.42, "interface_dipole_eV": 0.5}, "standard_errors": {}, "definitions": {"electron_barrier_eV": "The substrate's conduction edge less the Fermi level.", "hole_barrier_eV": "The Fermi level less the substrate's valence edge.", "work_of_separation_J_per_m2": "The energy to part the interface into two relaxed slabs, with the film still strained.", "shortest_distance_across_A": "The shortest distance between an atom of the substrate and one of the film.", "interface_dipole_eV": "How far joining raises the film's levels against the substrate's, from where a common vacuum level puts them."}, "search": ["the learned potential PET-MAD, with D3's dispersion, relaxed 32 placings of 2 pairs of endings, and has a work of separation of 1.34 J/m² for this one", "GeSe ends, before relaxing and in one cell of its face, in GeSe, GeSe at 2.6 Å", "PtSn ends, before relaxing and in one cell of its face, in Pt, PtSn at 1.4 Å, Sn at 1.7 Å, Pt at 3.0 Å"], "other_endings": ["in the same DFT with PtSn ending in PtSn, Sn at 0.5 Å, Pt at 1.7 Å, PtSn at 3.1 Å, which ranks 0.53 J/m² behind: electron barrier 0.67 eV, hole barrier 0.66 eV, dipole +0.22 eV and work of separation 0.73 J/m², with a bare work function of 4.53 eV for PtSn and Pt–Ge nearest across (its joined cell's furthest atom, of Ge, moved 0.66 Å)"], "bonding": "shortest distance across 2.42 Å (Pt–Se, the film's atom first); contacts within 1.17 times their covalent radii and 0.7 Å of both atoms' shortest: Pt–Se 3.9 per nm² at 2.42–2.66 Å, Pt–Ge 7.7 per nm² at 2.42–2.97 Å, Sn–Ge 1.9 per nm² at 2.92–2.96 Å", "structure": {"cell_A": [[7.571, 4.571, 0.0], [-7.571, 9.142, 0.0], [0.0, 0.0, 50.4]], "symbols": "Ge Se Se Ge Ge Se Se Ge Ge Se Se Ge Ge Se Se Ge Ge Se Se Ge Ge Se Se Ge Ge Se Se Ge Ge Se Se Ge Ge Se Se Ge Ge Se Se Ge Ge Se Se Ge Ge Se Se Ge Ge Se Se Ge Ge Se Se Ge Ge Se Se Ge Ge Se Se Ge Ge Se Se Ge Ge Se Se Ge Ge Se Se Ge Ge Se Se Ge Ge Se Se Ge Ge Se Se Ge Ge Se Se Ge Ge Se Se Ge Ge Se Se Ge Ge Se Se Ge Ge Se Se Ge Ge Se Se Ge Ge Se Se Ge Ge Se Se Ge Sn Pt Sn Pt Sn Pt Sn Pt Sn Pt Sn Pt Sn Pt Sn Pt Sn Pt Sn Pt Sn Pt Sn Pt Sn Pt Sn Pt Sn Pt Sn Pt Sn Pt Sn Pt Sn Pt Sn Pt Sn Pt Sn Pt Sn Pt Sn Pt Sn Pt Sn Pt Sn Pt Sn Pt Sn Pt Sn Pt Sn Pt Sn Pt", "substrate_atoms": 120, "positions_from_the_learned_potential_A": [[-0.95, 7.39, 6.54], [-2.84, 9.11, 6.75], [-0.95, 6.83, 9.01], [-2.84, 5.12, 9.23], [-0.95, 8.61, 12.05], [-2.84, 6.91, 12.32], [-0.95, 4.62, 14.55], [-2.84, 6.33, 14.82], [-0.95, 7.39, 17.51], [-2.84, 9.09, 17.77], [-0.95, 6.81, 20.0], [-2.84, 5.1, 20.27], [-0.95, 8.61, 22.96], [-2.84, 6.91, 23.23], [-0.95, 4.62, 25.46], [-2.84, 6.33, 25.72], [-0.88, 7.53, 28.27], [-2.77, 9.16, 28.84], [-0.94, 6.37, 30.68], [-2.74, 4.55, 31.16], [-0.95, 11.96, 6.54], [4.73, 4.54, 6.75], [-0.95, 11.4, 9.01], [-2.84, 9.69, 9.23], [6.62, 4.04, 12.05], [-2.84, 11.48, 12.32], [-0.95, 9.19, 14.55], [-2.84, 10.9, 14.82], [-0.95, 11.96, 17.51], [4.73, 4.52, 17.77], [-0.95, 11.38, 20.0], [-2.84, 9.67, 20.27], [6.62, 4.04, 22.96], [-2.84, 11.48, 23.23], [-0.95, 9.19, 25.46], [-2.84, 10.9, 25.72], [-0.7, 11.86, 28.45], [4.97, 4.46, 28.62], [-0.88, 11.22, 30.95], [-3.0, 8.9, 31.44], [2.83, 2.82, 6.54], [0.94, 4.54, 6.75], [2.84, 2.26, 9.01], [-6.63, 9.69, 9.23], [2.84, 4.04, 12.05], [0.95, 2.34, 12.32], [-4.73, 9.19, 14.55], [0.95, 1.75, 14.82], [2.84, 2.82, 17.51], [0.95, 4.52, 17.77], [2.84, 2.23, 20.0], [-6.62, 9.67, 20.27], [2.84, 4.04, 22.96], [0.95, 2.34, 23.23], [-4.73, 9.19, 25.46], [0.95, 1.75, 25.72], [2.98, 2.8, 28.58], [1.1, 4.56, 28.67], [3.04, 2.83, 31.17], [-7.18, 8.72, 31.48], [2.83, 7.39, 6.54], [0.94, 9.11, 6.75], [2.84, 6.83, 9.01], [0.94, 5.12, 9.23], [2.84, 8.61, 12.05], [0.95, 6.91, 12.32], [2.84, 4.62, 14.55], [0.95, 6.33, 14.82], [2.84, 7.39, 17.51], [0.95, 9.09, 17.77], [2.84, 6.81, 20.0], [0.95, 5.1, 20.27], [2.84, 8.61, 22.96], [0.95, 6.91, 23.23], [2.84, 4.62, 25.46], [0.95, 6.33, 25.72], [2.84, 7.42, 28.25], [1.02, 9.01, 28.93], [3.24, 6.82, 30.78], [1.03, 4.76, 31.19], [-4.74, 7.39, 6.54], [-6.63, 9.11, 6.75], [-4.73, 6.83, 9.01], [0.94, 9.69, 9.23], [-4.73, 8.61, 12.05], [0.95, 11.48, 12.32], [2.84, 9.19, 14.55], [0.95, 10.9, 14.82], [-4.73, 7.39, 17.51], [-6.62, 9.09, 17.77], [-4.73, 6.81, 20.0], [0.95, 9.67, 20.27], [-4.73, 8.61, 22.96], [0.95, 11.48, 23.23], [2.84, 9.19, 25.46], [0.95, 10.9, 25.72], [-4.7, 7.52, 28.58], [-6.61, 9.18, 29.04], [-4.55, 6.81, 31.05], [0.56, 9.31, 31.82], [-0.95, 2.82, 6.54], [-2.84, 4.54, 6.75], [-0.95, 2.26, 9.01], [4.73, 5.12, 9.23], [-0.95, 4.04, 12.05], [4.73, 6.91, 12.32], [6.62, 4.62, 14.55], [4.73, 6.33, 14.82], [-0.95, 2.82, 17.51], [-2.84, 4.52, 17.77], [-0.95, 2.23, 20.0], [4.73, 5.1, 20.27], [-0.95, 4.04, 22.96], [4.73, 6.91, 23.23], [6.62, 4.62, 25.46], [4.73, 6.33, 25.72], [-0.84, 2.86, 28.58], [-2.84, 4.53, 28.61], [-0.73, 2.81, 31.24], [4.54, 4.75, 31.01], [0.8, 8.03, 43.86], [3.23, 9.22, 43.39], [1.84, 11.45, 43.27], [2.51, 6.88, 42.04], [3.22, 9.23, 40.77], [-5.7, 7.02, 40.45], [0.51, 7.07, 40.18], [1.21, 9.4, 38.95], [-5.65, 7.16, 37.72], [0.53, 7.21, 37.45], [2.97, 8.41, 37.12], [-3.88, 6.16, 35.88], [0.56, 7.38, 34.78], [3.0, 8.5, 34.41], [1.68, 10.89, 34.11], [2.05, 6.26, 32.94], [-2.98, 9.17, 43.86], [-0.55, 10.36, 43.39], [5.62, 3.45, 43.27], [-1.27, 8.02, 42.04], [-0.56, 10.37, 40.77], [5.65, 3.59, 40.45], [-3.28, 8.21, 40.18], [-2.58, 10.54, 38.95], [5.72, 3.76, 37.74], [-3.23, 8.36, 37.41], [-0.81, 9.58, 37.12], [-0.1, 11.93, 35.88], [-3.11, 8.49, 34.66], [-0.76, 9.74, 34.4], [-2.08, 12.13, 34.03], [-1.15, 7.69, 32.68], [0.8, 1.17, 43.86], [3.23, 2.36, 43.39], [1.84, 4.59, 43.27], [-5.06, 9.16, 42.04], [3.22, 2.37, 40.77], [1.87, 4.73, 40.45], [-7.06, 9.35, 40.18], [1.21, 2.54, 38.95], [1.91, 4.87, 37.72], [0.58, 0.36, 37.41], [-4.58, 10.69, 37.09], [3.71, 3.87, 35.9], [0.64, 0.56, 34.64], [-4.5, 10.82, 34.33], [1.62, 4.0, 34.25], [-5.15, 8.57, 32.81], [4.59, 6.89, 43.86], [-0.55, 3.51, 43.39], [-1.95, 5.73, 43.27], [6.3, 5.74, 42.04], [-0.56, 3.52, 40.77], [-1.92, 5.87, 40.45], [4.29, 5.92, 40.18], [-2.58, 3.68, 38.95], [-1.91, 6.04, 37.76], [4.31, 6.07, 37.4], [-0.83, 2.65, 37.12], [-0.19, 5.01, 35.98], [4.31, 6.19, 34.58], [-0.82, 2.85, 34.43], [-2.12, 5.25, 34.02], [6.16, 5.3, 32.71]], "relaxed_positions_A": [[-0.95, 7.39, 6.54], [-2.84, 9.11, 6.75], [-0.95, 6.83, 9.01], [-2.84, 5.12, 9.23], [-0.95, 8.61, 12.05], [-2.84, 6.91, 12.32], [-0.95, 4.62, 14.55], [-2.84, 6.33, 14.82], [-0.95, 7.39, 17.51], [-2.84, 9.09, 17.77], [-0.95, 6.81, 20.0], [-2.84, 5.1, 20.27], [-0.95, 8.61, 22.96], [-2.84, 6.91, 23.23], [-0.95, 4.62, 25.46], [-2.84, 6.33, 25.72], [-0.9, 7.53, 28.28], [-2.74, 9.19, 28.82], [-0.93, 6.35, 30.66], [-2.77, 4.58, 31.16], [-0.95, 11.96, 6.54], [4.73, 4.54, 6.75], [-0.95, 11.4, 9.01], [-2.84, 9.69, 9.23], [6.62, 4.04, 12.05], [-2.84, 11.48, 12.32], [-0.95, 9.19, 14.55], [-2.84, 10.9, 14.82], [-0.95, 11.96, 17.51], [4.73, 4.52, 17.77], [-0.95, 11.38, 20.0], [-2.84, 9.67, 20.27], [6.62, 4.04, 22.96], [-2.84, 11.48, 23.23], [-0.95, 9.19, 25.46], [-2.84, 10.9, 25.72], [-0.71, 11.9, 28.42], [4.96, 4.47, 28.62], [-0.86, 11.24, 30.91], [-2.99, 8.91, 31.49], [2.83, 2.82, 6.54], [0.94, 4.54, 6.75], [2.84, 2.26, 9.01], [-6.63, 9.69, 9.23], [2.84, 4.04, 12.05], [0.95, 2.34, 12.32], [-4.73, 9.19, 14.55], [0.95, 1.75, 14.82], [2.84, 2.82, 17.51], [0.95, 4.52, 17.77], [2.84, 2.23, 20.0], [-6.62, 9.67, 20.27], [2.84, 4.04, 22.96], [0.95, 2.34, 23.23], [-4.73, 9.19, 25.46], [0.95, 1.75, 25.72], [2.96, 2.79, 28.55], [1.1, 4.56, 28.67], [2.99, 2.8, 31.13], [-7.18, 8.75, 31.47], [2.83, 7.39, 6.54], [0.94, 9.11, 6.75], [2.84, 6.83, 9.01], [0.94, 5.12, 9.23], [2.84, 8.61, 12.05], [0.95, 6.91, 12.32], [2.84, 4.62, 14.55], [0.95, 6.33, 14.82], [2.84, 7.39, 17.51], [0.95, 9.09, 17.77], [2.84, 6.81, 20.0], [0.95, 5.1, 20.27], [2.84, 8.61, 22.96], [0.95, 6.91, 23.23], [2.84, 4.62, 25.46], [0.95, 6.33, 25.72], [2.82, 7.42, 28.21], [1.01, 8.99, 28.93], [3.23, 6.83, 30.74], [1.0, 4.69, 31.19], [-4.74, 7.39, 6.54], [-6.63, 9.11, 6.75], [-4.73, 6.83, 9.01], [0.94, 9.69, 9.23], [-4.73, 8.61, 12.05], [0.95, 11.48, 12.32], [2.84, 9.19, 14.55], [0.95, 10.9, 14.82], [-4.73, 7.39, 17.51], [-6.62, 9.09, 17.77], [-4.73, 6.81, 20.0], [0.95, 9.67, 20.27], [-4.73, 8.61, 22.96], [0.95, 11.48, 23.23], [2.84, 9.19, 25.46], [0.95, 10.9, 25.72], [-4.68, 7.55, 28.56], [-6.59, 9.21, 29.01], [-4.49, 6.82, 31.0], [0.56, 9.35, 31.8], [-0.95, 2.82, 6.54], [-2.84, 4.54, 6.75], [-0.95, 2.26, 9.01], [4.73, 5.12, 9.23], [-0.95, 4.04, 12.05], [4.73, 6.91, 12.32], [6.62, 4.62, 14.55], [4.73, 6.33, 14.82], [-0.95, 2.82, 17.51], [-2.84, 4.52, 17.77], [-0.95, 2.23, 20.0], [4.73, 5.1, 20.27], [-0.95, 4.04, 22.96], [4.73, 6.91, 23.23], [6.62, 4.62, 25.46], [4.73, 6.33, 25.72], [-0.88, 2.84, 28.57], [-2.83, 4.5, 28.55], [-0.75, 2.84, 31.25], [4.5, 4.75, 31.02], [0.74, 8.03, 43.85], [3.17, 9.22, 43.38], [1.77, 11.45, 43.26], [2.45, 6.88, 42.03], [3.16, 9.23, 40.76], [-5.77, 7.02, 40.45], [0.44, 7.07, 40.17], [1.14, 9.4, 38.94], [-5.67, 7.14, 37.7], [0.5, 7.24, 37.44], [2.93, 8.42, 37.09], [-3.88, 6.15, 35.85], [0.57, 7.38, 34.77], [3.02, 8.48, 34.37], [1.66, 10.85, 34.04], [2.03, 6.24, 32.9], [-3.05, 9.17, 43.85], [-0.62, 10.36, 43.38], [5.56, 3.45, 43.26], [-1.34, 8.02, 42.03], [-0.63, 10.38, 40.76], [5.59, 3.59, 40.45], [-3.34, 8.21, 40.17], [-2.65, 10.54, 38.94], [5.7, 3.74, 37.7], [-3.28, 8.38, 37.39], [-0.85, 9.61, 37.11], [-0.07, 11.92, 35.85], [-3.13, 8.46, 34.62], [-0.81, 9.74, 34.41], [-2.08, 12.15, 34.05], [-1.12, 7.68, 32.66], [0.74, 1.18, 43.85], [3.17, 2.37, 43.38], [1.77, 4.59, 43.26], [-5.12, 9.17, 42.03], [3.16, 2.38, 40.76], [1.8, 4.73, 40.45], [-7.13, 9.36, 40.17], [1.14, 2.54, 38.94], [1.87, 4.87, 37.71], [0.56, 0.37, 37.39], [-4.63, 10.72, 37.05], [3.69, 3.89, 35.87], [0.65, 0.56, 34.6], [-4.47, 10.84, 34.28], [1.58, 3.98, 34.23], [-5.16, 8.56, 32.8], [4.52, 6.89, 43.85], [-0.62, 3.51, 43.38], [-2.02, 5.74, 43.26], [6.23, 5.74, 42.03], [-0.63, 3.52, 40.76], [-1.98, 5.88, 40.45], [4.23, 5.93, 40.17], [-2.65, 3.69, 38.94], [-1.94, 6.05, 37.76], [4.27, 6.08, 37.4], [-0.89, 2.66, 37.1], [-0.23, 5.02, 35.97], [4.3, 6.18, 34.54], [-0.85, 2.85, 34.4], [-2.12, 5.28, 33.97], [6.15, 5.28, 32.7]], "largest_force_eV_per_A": 0.023}, "notes_on_the_results": {"warnings": ["The calculated cell of GeSe differs in shape from its measured one by over 5%, so the fit and the strains may not be the real crystal's."]}, "run_times": ["structure search with the learned potential PET-MAD and D3 (184 atoms): 384 s on 16 vCPUs (AMD EPYC).", "r²SCAN+rVV10 potentials and edges of a bulk crystal in our DFT code (8 atoms): 7 s on 16 vCPUs (AMD EPYC).", "HSE06 band edges of a bulk crystal in our DFT code (8 atoms): 10 s on 16 vCPUs (AMD EPYC).", "r²SCAN+rVV10 relaxation of a slab in our DFT code, 5 runs (64 to 184 atoms): 63 to 2,227 s each on 16 vCPUs (AMD EPYC, Intel Xeon).", "r²SCAN+rVV10 single point of a slab in our DFT code, 2 runs (184 atoms): 336 to 521 s each on 60 vCPUs (AMD EPYC, Intel Xeon).", "r²SCAN+rVV10 single point of a slab in our DFT code, 3 runs (64 to 120 atoms): 117 to 265 s each on 16 vCPUs (AMD EPYC)."]}